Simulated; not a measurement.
{"formula": "Ca2RhSn2", "space_group": "C2/m", "property": "Bader charges", "method": {"name": "r²SCAN, with Bader's analysis of the density", "program": "our DFT code", "known_error": "In our tests on over 100 crystals, our DFT code's and VASP's mean charges of an element differed by 0.01 e in the median, and by about 0.3 e at most, in perchlorates, where our DFT code's match a calculation with all the electrons."}, "notes": ["Sites are numbered by element in the order of the structure's list, and are given only where an element's atoms differ by 0.05 e or more.", "A Bader charge is not an oxidation state: in a salt it's usually smaller, and in an alloy it also counts how the atoms share the space.", "Our own script averages the atoms' charges, and gives any maximum of the density on a bond between two like atoms of a non-metal or metalloid to those atoms.", "Electrons between the atoms, as in an electride, count as an atom's unless the density has a maximum there.", "The values leave out spin–orbit coupling."], "structure": {"cell": {"a": 11.154, "b": 4.612, "c": 11.119, "beta": 117.01}, "sites": [["Ca", "4i", 0.004, 0, 0.1696], ["Ca", "4i", 0.186, 0, 0.6126], ["Rh", "4i", 0.28, 0, 0.1533], ["Sn", "4i", 0.3369, 0, 0.9411], ["Sn", "4i", 0.4839, 0, 0.6234]], "relaxed_in": "r²SCAN", "starting_structure": "a calculated one from the Open Quantum Materials Database"}, "values": {"mean_charges_e": {"Ca": 1.38, "Rh": -1.26, "Sn": -0.75}, "charges_of_unlike_sites_e": {"Sn1": -0.24, "Sn2": -1.26}, "mean_basin_volumes_Å3": {"Ca": 15.2, "Rh": 27.7, "Sn": 34.6}}, "ground_state": {"method": "r²SCAN", "program": "our DFT code", "energy_above_hull_meV_per_atom": 11, "magnetic_order": "none"}, "run_times": {"this_property": ["Our DFT code, r²SCAN single point with Bader charges (10 atoms, 450 k-points): 20 s on 16 vCPUs (AMD EPYC)."]}}